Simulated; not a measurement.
{"formula": "Co2HfGa", "space_group": "P4/mmm", "property": "orbital make-up of the electronic states", "method": {"name": "r²SCAN, with Löwdin's projections of the states", "program": "our DFT code", "known_error": "In our tests on 61 crystals, our DFT code and VASP agreed within 0.05 eV on a centre and 1 point on a share nine times in ten, but another choice of orbitals often changes a share by 10 to 60% of itself, and typically moves a centre by 0.1 eV, or by 0.3 for an early metal's d and 0.7 for a metal's p."}, "notes": ["Our DFT code projects the states on free atoms' orbitals, made orthogonal by Löwdin's method, and our own script averages over energy, so counts and shares are approximate.", "A shell's centre is the mean energy of the middle 80% of its filled states, over all its element's atoms, and its marks are the means around their 10% and 90% points. Its count includes its share of the bonds, so a formally empty shell has one too.", "Energies are from the Fermi level, and states are counted down to −12 eV, or −17 for Hf 5d, Ga 4s and Ga 4p. A shell may have gaps between its marks, so its centre is a mean and needn't be a level. Weight in a distant band can pull a mark far out, and the centre too.", "Densities of states are of both spins, and are converged to about 5%, except beside narrow peaks and in dips. Those at the Fermi level are averaged over about 0.1 eV, so beside a steep edge they take in its tail.", "The rest of the states lies in shells that aren't named, such as most elements' outer s, or in no orbital, as between the atoms. Most metals' empty p shells aren't projected on, so their neighbours' counts and shares take in part of that weight.", "These states are calculated without spin–orbit coupling, which would split Hf 5d.", "The remaining notes are on the crystal's structure and ground state.", "r²SCAN puts the magnetic metals Cr, Fe and Co too low in energy beside many of their compounds, so one that has been made can seem unstable, most of all where that element is among its competing phases.", "r²SCAN can give a metal moments that are too large, or that the real one lacks, and can choose the wrong order."], "structure": {"cell": {"a": 4.179, "c": 3.115}, "sites": [["Co", "2e", 0, 0.5, 0.5], ["Hf", "1a", 0, 0, 0], ["Ga", "1c", 0.5, 0.5, 0]], "relaxed_in": "r²SCAN", "starting_structure": "a calculated one from the Open Quantum Materials Database"}, "values": {"filled_shells": {"Co 3d": {"electrons_per_atom": 7.9, "centre_eV": -2.05, "lower_mark_eV": -3.6, "upper_mark_eV": -0.8}, "Hf 5d": {"electrons_per_atom": 3.2, "centre_eV": -3.0, "lower_mark_eV": -5.7, "upper_mark_eV": -1.0}, "Ga 4s": {"electrons_per_atom": 1.1, "centre_eV": -7.4, "lower_mark_eV": -9.3, "upper_mark_eV": -3.6}, "Ga 4p": {"electrons_per_atom": 2.5, "centre_eV": -3.59, "lower_mark_eV": -6.7, "upper_mark_eV": -1.1}}, "states_at_the_fermi_level_per_eV_per_atom": 0.28, "mean_states_per_eV_per_atom_in_ranges_from_the_fermi_level": {"−1.5 to 0 eV": 0.94, "−0.3 to 0 eV": 0.28, "0 to 0.3 eV": 0.27, "0 to 1.5 eV": 0.57}, "shares_at_the_fermi_level_percent": {"Co 3d": 41, "Hf 5d": 27, "Ga 4p": 10, "Ga 4s": 2, "the rest": 20}, "states_at_the_fermi_level_per_eV_per_atom_of_its_element": {"Co 3d": 0.22, "Hf 5d": 0.3, "Ga 4s": 0.026, "Ga 4p": 0.11}}, "ground_state": {"method": "r²SCAN", "program": "our DFT code", "energy_above_hull_meV_per_atom": 144, "magnetic_order": "ferromagnetic"}, "notes_on_the_results": {"notes": ["Within 1.5 eV of the Fermi level the density of states, per eV and atom and averaged over about 0.1 eV, is highest (2.09) at the lower end of that range. Within 1.5 eV of the Fermi level it is lowest (0.26) at +0.30 eV.", "The remaining notes are on the crystal's structure and ground state.", "The crystal lies 144 meV per atom above another structure of this formula, one from the Materials Project in space group Fm-3m."]}, "run_times": {"this_property": ["Our DFT code, r²SCAN single point with density of states (4 atoms, 891 k-points, 5,376-point k-mesh for the density of states, spin-polarised): 1.9 min on 4 vCPUs (Intel Xeon)."]}}